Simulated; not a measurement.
{"material": "amorphous Ti₆₀Si₂₀La₁₄Hf₆ oxide", "family": "amorphous high-κ oxides", "design": {"base": "Ti", "second": "Hf", "second_percent": 6, "third": "Si", "third_percent": 20, "fourth": "La", "fourth_percent": 14, "nitrogen": 0}, "nominal_atomic_percent": {"Hf": 2.05, "La": 4.78, "O": 65.87, "Si": 6.83, "Ti": 20.48}, "method": "One cell of this glass, which learned potentials quenched from the melt and DFT then relaxed. One cell's values scatter about the glass's. Springs kept the hot anions from pairing. So fast a quench leaves more disorder than a real glass has, and the composition may really crystallise or unmix. VASP then calculated the cells in r²SCAN+rVV10 at one k-point, without spin. A cell counts as relaxed if no force is over 0.15 eV/Å. A learned potential proposes how the ions follow a strain or a field, and directions in which it slides are pinned. That can leave one cell's modulus a fifth too high. The moduli are Voigt's averages, an upper bound. Neighbours are counted within 1.32 times the cation's usual distance to its three nearest anions, and their means are over the cations. The mean bond length averages each kind of bond's median. The formation energy is from the elements' crystals and molecules, whose runs had their own cutoff and k-meshes, with no correction. The electrons' responses are plain r²SCAN's. The spectrum is of independent electrons on a finer mesh, with the empty bands raised by HSE06's shift. Tauc's line is fitted where α is 30,000 to 200,000 per cm, and no gap is given where it ends well below the cells' lowest transitions. The index is at 633 nm, from ε∞ in a finite field, with that spectrum's dispersion.", "check_against_measurements": {"summary": "Against measurements on dense films and bulk glasses of oxides and oxynitrides, this method's mean error, and its root-mean-square error in a change, were: density 1% low and 5% (45 cases); Young's modulus 18% low and 21% (29 cases); index 1% high and 3% (34 cases); dielectric constant κ 3% low and 37% (76 cases); Tauc gap 13% low and 23% (31 cases, and 1 with no value). Over amorphous materials of all sorts, they were 1% high and 2% for 50 bond lengths, and 1% high and 13% for 53 coordination numbers. No formation energy or thermal conductivity was compared.", "properties": {"density": {"bar": "met", "least_change_taken_as_resolved": "12%"}, "Young's modulus": {"bar": "missed, with an error in a change of 21% (23% among films), against a bar of 11% and 64% for predicting no change", "least_change_taken_as_resolved": "26%"}, "refractive index": {"bar": "missed, with an error in a change of 4.1% among films, against a bar of 3.5% and 19% for predicting no change", "least_change_taken_as_resolved": "7%"}, "dielectric constant κ": {"bar": "missed, with an error in a change of 37% (45% among films), against a bar of 15% and 90% for predicting no change", "least_change_taken_as_resolved": "57%"}, "Tauc gap": {"bar": "missed, with an error in a change of 23%, against a bar of 9% and 39% for predicting no change", "least_change_taken_as_resolved": "26%"}, "mean bond length": {"bar": "missed, with an error in a change of 2.7% among films, against a bar of 2% and 22% for predicting no change", "least_change_taken_as_resolved": "4%"}, "mean coordination number": {"bar": "missed, with an error in a change of 13% (15% among films), against a bar of 10% and 69% for predicting no change", "least_change_taken_as_resolved": "17%"}}}, "atoms_in_the_cell": {"Hf": 2, "La": 6, "O": 67, "Si": 7, "Ti": 20}, "density_g_per_cm3": 4.497, "youngs_modulus_gpa": 95.638, "mean_coordination": 5.543, "mean_bond_length_angstrom": 2.049, "formation_energy_ev_per_atom": -3.35, "bulk_modulus_gpa": 77.822, "shear_modulus_gpa": 36.921, "failures": [], "structure_from_the_learned_potential": {"cubic_cell_side_angstrom": 10.809, "positions_angstrom": {"Hf": [[10.697, 3.46, 9.827], [4.397, 3.913, 2.181]], "La": [[5.262, 9.367, 6.077], [10.051, 7.389, 9.681], [5.318, 2.959, 6.125], [7.995, 8.907, 2.719], [5.588, 8.297, 10.4], [8.002, 6.444, 5.941]], "O": [[9.232, 7.254, 3.959], [9.247, 0.492, 6.971], [5.217, 0.744, 1.37], [4.089, 5.389, 5.7], [8.824, 8.156, 7.584], [3.057, 0.326, 3.168], [3.044, 8.371, 9.439], [0.878, 9.136, 10.795], [2.927, 2.33, 1.641], [5.561, 3.878, 8.549], [9.214, 0.203, 3.769], [0.51, 4.803, 8.349], [5.121, 5.975, 9.99], [3.361, 8.663, 1.098], [6.048, 9.831, 8.564], [2.502, 0.529, 10.37], [10.427, 1.46, 10.516], [1.519, 8.969, 3.143], [5.277, 5.464, 2.948], [9.651, 9.983, 9.407], [4.632, 1.224, 9.233], [3.277, 4.823, 0.574], [7.06, 4.316, 4.894], [8.299, 1.641, 1.173], [9.319, 2.712, 8.518], [6.508, 1.225, 7.191], [4.409, 2.694, 3.783], [6.289, 7.412, 4.57], [0.638, 8.351, 7.883], [0.796, 0.809, 1.953], [1.745, 2.767, 9.089], [9.615, 2.744, 3.279], [9.014, 7.316, 1.153], [2.278, 9.319, 5.773], [7.386, 4.129, 10.568], [1.332, 6.837, 5.071], [8.217, 5.181, 7.828], [8.993, 2.542, 5.679], [10.294, 9.339, 5.584], [0.757, 3.792, 0.834], [9.494, 10.265, 1.36], [7.105, 1.194, 9.829], [0.294, 5.938, 2.528], [3.272, 5.174, 8.108], [7.415, 9.827, 5.282], [0.372, 2.512, 6.664], [4.715, 0.703, 5.377], [5.842, 6.323, 7.448], [4.927, 3.09, 0.199], [1.325, 2.33, 3.934], [7.314, 9.608, 0.355], [6.914, 1.625, 4.2], [9.954, 4.909, 4.711], [3.174, 2.421, 7.126], [3.79, 7.451, 3.647], [5.039, 9.755, 3.527], [1.153, 0.042, 8.287], [6.04, 7.694, 1.949], [3.548, 10.394, 7.621], [1.518, 6.749, 0.162], [7.505, 6.694, 10.028], [2.622, 4.849, 2.989], [6.506, 3.282, 2.184], [8.504, 5.068, 2.566], [9.727, 5.184, 10.569], [1.617, 4.327, 5.583], [3.656, 7.634, 7.051]], "Si": [[2.016, 1.504, 2.733], [9.645, 2.078, 7.118], [6.103, 0.639, 8.634], [4.25, 6.143, 7.143], [5.377, 7.021, 3.284], [9.758, 5.847, 3.364], [2.207, 8.214, 0.005]], "Ti": [[6.854, 5.246, 8.892], [2.381, 8.95, 7.67], [9.821, 1.088, 2.257], [2.832, 1.113, 8.351], [7.75, 3.374, 3.605], [6.864, 2.576, 0.456], [9.952, 9.486, 7.368], [3.306, 9.152, 2.886], [0.676, 0.066, 10.1], [1.558, 5.237, 1.358], [8.311, 5.742, 0.726], [4.957, 0.863, 3.669], [2.554, 5.63, 4.634], [8.511, 10.801, 10.679], [4.196, 4.554, 9.741], [4.01, 1.4, 0.321], [8.16, 0.587, 5.224], [0.958, 8.602, 4.83], [10.807, 3.229, 4.849], [1.741, 3.855, 7.477]]}}, "structure_relaxed_by_dft": {"cubic_cell_side_angstrom": 10.805, "positions_angstrom": {"Hf": [[10.714, 3.471, 9.827], [4.391, 3.906, 2.178]], "La": [[5.256, 9.374, 6.069], [10.044, 7.436, 9.742], [5.323, 2.958, 6.11], [7.984, 8.903, 2.725], [5.591, 8.26, 10.379], [7.993, 6.445, 5.955]], "O": [[9.185, 7.236, 3.947], [9.274, 0.483, 6.946], [5.249, 0.772, 1.359], [4.093, 5.393, 5.69], [8.817, 8.123, 7.611], [3.077, 0.325, 3.16], [3.05, 8.372, 9.427], [0.883, 9.141, 0.0], [2.926, 2.333, 1.64], [5.513, 3.856, 8.539], [9.221, 0.193, 3.758], [0.498, 4.793, 8.325], [5.092, 5.936, 10.001], [3.372, 8.664, 1.095], [6.031, 9.829, 8.547], [2.506, 0.529, 10.382], [10.438, 1.495, 10.559], [1.528, 8.969, 3.132], [5.272, 5.463, 2.937], [9.648, 10.004, 9.41], [4.63, 1.226, 9.224], [3.262, 4.803, 0.58], [7.062, 4.318, 4.886], [8.281, 1.619, 1.188], [9.341, 2.689, 8.53], [6.526, 1.248, 7.193], [4.416, 2.687, 3.776], [6.273, 7.411, 4.582], [0.636, 8.398, 7.914], [0.809, 0.789, 1.956], [1.799, 2.822, 9.125], [9.626, 2.733, 3.269], [8.983, 7.289, 1.157], [2.291, 9.338, 5.758], [7.381, 4.097, 10.563], [1.339, 6.856, 5.083], [8.147, 5.07, 7.78], [9.0, 2.535, 5.671], [10.272, 9.281, 5.587], [0.745, 3.806, 0.853], [9.501, 10.262, 1.342], [7.099, 1.189, 9.826], [0.305, 5.963, 2.541], [3.258, 5.202, 8.092], [7.427, 9.821, 5.3], [0.383, 2.519, 6.659], [4.711, 0.714, 5.382], [5.83, 6.338, 7.468], [4.921, 3.089, 0.195], [1.343, 2.318, 3.947], [7.308, 9.589, 0.347], [6.92, 1.619, 4.194], [9.942, 4.896, 4.694], [3.168, 2.43, 7.121], [3.784, 7.457, 3.647], [5.061, 9.763, 3.531], [1.141, 0.116, 8.316], [6.024, 7.705, 1.952], [3.536, 10.404, 7.624], [1.529, 6.751, 0.159], [7.492, 6.655, 10.003], [2.622, 4.835, 2.988], [6.502, 3.277, 2.19], [8.517, 5.039, 2.538], [9.728, 5.191, 10.536], [1.618, 4.336, 5.571], [3.655, 7.654, 7.032]], "Si": [[2.024, 1.501, 2.733], [9.654, 2.073, 7.117], [6.098, 0.644, 8.623], [4.243, 6.158, 7.133], [5.37, 7.018, 3.287], [9.747, 5.844, 3.349], [2.215, 8.219, 0.006]], "Ti": [[6.823, 5.193, 8.882], [2.391, 8.962, 7.668], [9.828, 1.083, 2.241], [2.824, 1.133, 8.353], [7.761, 3.37, 3.604], [6.846, 2.551, 0.477], [9.932, 9.462, 7.366], [3.31, 9.16, 2.888], [0.67, 0.087, 10.123], [1.561, 5.244, 1.372], [8.301, 5.706, 0.699], [4.981, 0.864, 3.673], [2.556, 5.636, 4.625], [8.492, 10.795, 10.675], [4.144, 4.531, 9.73], [4.008, 1.404, 0.319], [8.179, 0.584, 5.214], [0.972, 8.611, 4.827], [0.006, 3.226, 4.838], [1.743, 3.865, 7.457]]}}, "run_times": ["melt and quench on the learned potential PET-MAD-S 1.6 (with VASP's single points, to correct its pressure), 6 runs (97 to 102 atoms): 6,347 to 7,503 s each on 4 vCPUs (AMD EPYC).", "r²SCAN+rVV10 relaxation in VASP, 6 runs (97 to 102 atoms): 569 to 1,776 s each on 16 vCPUs (AMD EPYC).", "r²SCAN response to a field in VASP, 4 runs (97 to 100 atoms): 1,745 to 3,511 s each on 16 vCPUs (AMD EPYC).", "r²SCAN+rVV10 force constants in VASP, 4 runs (97 to 100 atoms): 994 to 1,050 s each on 16 vCPUs (AMD EPYC).", "r²SCAN+rVV10 elastic constants in VASP, 6 runs (97 to 102 atoms): 1,109 to 2,032 s each on 16 vCPUs (AMD EPYC, Intel Xeon).", "HSE06 levels in VASP, 4 runs (97 to 100 atoms): 241 to 366 s each on 16 vCPUs (AMD EPYC, Intel Xeon).", "r²SCAN optical spectrum in VASP, 4 runs (97 to 100 atoms): 533 to 1,263 s each on 16 vCPUs (AMD EPYC, Intel Xeon)."]}